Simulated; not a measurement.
{"formula": "K2YNpSe4", "space_group": "P2/m", "property": "relaxed structure and formation energy", "method": {"name": "r²SCAN+rVV10", "program": "dft", "known_error": "On compounds of Pa to Cm in our tests, with or without rVV10, it missed over 50 measured formation enthalpies by 0.07 to 0.08 eV per atom and 147 volumes by 2.2% on average."}, "notes": ["A learned potential took the relaxation's first steps, and DFT finished it. No distortion of lower symmetry was looked for, except any that an order of spins or orbitals brings, so the crystal may be unstable against one.", "The values with spin–orbit coupling rest on a further run, with no atom moved and the spins started along c. All the others leave it out. With Pa to Cm we haven't tested the coupling's effect on the formation energy against measurement, and it can differ much between functionals and between programs.", "The hull is built from a list of measured and predicted phases of these elements, in the same method. Most of those were relaxed by a learned potential and then loosely by DFT, which in a few left the potential's cell as it was.", "In our tests the cohesive energies of 22 transition metals missed by 0.4 eV per atom on average, and a compound carries its elements' errors in proportion.", "In our tests the cohesive energies of Th to Cm missed by up to 1 eV per atom.", "A label such as K1 counts that element's sites, in the structure's order.", "The formation energy is relative to bcc K, hcp Y (ferromagnetic in r²SCAN+rVV10, unlike the real metal; the moments lower that metal by about 40 meV per Y atom), α-Np and trigonal Se.", "Our list of phases has no other structure of this formula, so none was compared.", "A partly filled 5f shell has several states in r²SCAN, and a calculation can end in one that is up to 0.1 eV per atom above the lowest, with another gap and another ranking of the magnetic orders.", "The moments on neptunium are the spins alone, without the orbital moment, which opposes the spin and is usually as large or larger. The real moments on neptunium, and their order, may be quite different, or they may vanish.", "Neptunium has no stable isotope, so this crystal is radioactive.", "With spin–orbit coupling a gap in r²SCAN+rVV10 is usually too narrow, so it needn't be nearer the real one than the gap without.", "r²SCAN+rVV10 can choose the wrong magnetic order, or give one to a crystal that really has none."], "caution": "Some of these results are doubtful; see the notes after them.", "values": {"formation_energy_eV_per_atom": -1.931, "energy_above_hull_meV_per_atom": 3, "cohesive_energy_eV_per_atom": 4.67, "band_gap_eV": 0.72, "gap_is_direct": true, "least_direct_gap_eV": 0.72, "density_g_per_cm3": 5.08, "volume_Å3_per_atom": 29.44, "magnetic_order": "ferromagnetic", "kind_of_order_is_decided_in_this_method": false, "net_moment_μB_per_formula_unit": 4.0, "formation_energy_with_spin_orbit_eV_per_atom": -1.904, "band_gap_with_spin_orbit_eV": 0.5, "dimensions_of_bonding": 3, "is_polar": false, "nearest_neighbours_Å": {"Y–Se": 2.89, "Np–Se": 2.94, "K–Se": 3.26}, "neighbours": {"K1": "6 Se at 3.26 Å [KSe₆ octahedron, angles 79 to 101°]", "K2": "6 Se at 3.31 Å [KSe₆ octahedron, angles 80 to 100°]", "Y": "6 Se (2 at 2.89 and 4 at 2.90 Å) [YSe₆ octahedron, angles 86 to 94°]", "Np": "6 Se (4 at 2.94 and 2 at 2.95 Å) [NpSe₆ octahedron, angles 86 to 94°]", "Se1": "2 Y at 2.90 Å, 1 Np at 2.95 Å and 3 K (1 at 3.26 and 2 at 3.31 Å)", "Se2": "1 Y at 2.89 Å, 2 Np at 2.94 Å and 3 K (2 at 3.26 and 1 at 3.31 Å)"}, "lowest_mixture_of_other_formulas": [{"formula": "KNpSe2", "space_group": "R-3m", "share_of_atoms": 0.5, "formation_energy_eV_per_atom": -1.807, "structure_is_from": "Alexandria"}, {"formula": "KYSe2", "space_group": "R-3m", "share_of_atoms": 0.5, "formation_energy_eV_per_atom": -2.06, "structure_is_by_analogy": true}], "energy_above_that_mixture_meV_per_atom": 3}, "structure": {"cell": {"a": 7.346, "b": 4.241, "c": 7.948, "beta": 107.98}, "sites": [["K", "1a", 0, 0, 0], ["K", "1e", 0.5, 0.5, 0], ["Y", "1f", 0, 0.5, 0.5], ["Np", "1g", 0.5, 0, 0.5], ["Se", "2m", 0.2307, 0, 0.7093], ["Se", "2n", 0.257, 0.5, 0.2885]], "relaxed_in": "r²SCAN+rVV10", "before_relaxation": {"source": "a calculated one from the Alexandria database", "space_group": "P2/m", "cell": {"a": 7.375, "b": 4.249, "c": 8.054, "beta": 107.8}, "sites": [["K", "1a", 0, 0, 0], ["K", "1e", 0.5, 0.5, 0], ["Y", "1f", 0, 0.5, 0.5], ["Np", "1g", 0.5, 0, 0.5], ["Se", "2m", 0.2318, 0, 0.7063], ["Se", "2n", 0.2625, 0.5, 0.2946]]}}, "notes_on_the_results": {"notes": ["Through its 6 Se, Y shares edges with 2 Y and 4 Np. Through its 6 Se, Np shares edges with 4 Y and 2 Np. That count leaves out K.", "The magnetic order is undecided, since the lowest states are too close to rank with confidence.", "The gap depends on the order: in r²SCAN+rVV10 and on the same k-points, another state, with opposed spins and no net moment, has a gap that is 0.36 eV wider.", "The band gap is direct, at Γ. Both edges of the gap belong to the majority spin. r²SCAN puts the filled 5f levels of neptunium too high and the empty ones too low, so the real gap may be much wider than r²SCAN's.", "Spin–orbit coupling changes the gap by at most a third, and on average narrows the direct gaps by under a third of the least one, so the bands are taken not to be inverted by it.", "A run with spin–orbit coupling can settle in several states, so it was started both afresh and from the saved density of a run without the coupling. The start from the density gives the values with the coupling, since it ended 174 meV per Np atom below the fresh start, which had a gap of 0.14 eV. These starts can't rule out a still lower state. Each run that read the density was on the DFT code, and its time includes a repeat of the run that saved it."]}, "run_times": {"relaxation_and_ground_state": ["The learned potential PET-OMat, first guess at the structure, which DFT may not use (8 atoms): 5 s on 4 vCPUs (AMD EPYC).", "r²SCAN+rVV10 single point, 7 runs (8 atoms, spin-polarised): from 42 s (54 k-points, light settings) to 98 s (36 k-points) on 4 vCPUs (Intel Xeon), summing to 6.8 min.", "r²SCAN+rVV10 single point, 13 runs (spin-polarised): from 10 s (16 atoms, 24 k-points, light settings) to 6.2 min (16 atoms, 84 k-points) on 16 vCPUs, summing to 17 min.", "r²SCAN+rVV10 single point (32 atoms, 60 k-points, spin-polarised): 23 min on 32 vCPUs (Intel Xeon).", "r²SCAN+rVV10 relaxation, 2 runs (spin-polarised): 3.4 min (8 atoms, 80 k-points, 6 steps) and 6.7 min (16 atoms, 120 k-points, 4 steps) on 16 vCPUs (Intel Xeon).", "r²SCAN+rVV10 relaxation (16 atoms, 84 k-points, spin-polarised, 4 steps): 8.3 min on 32 vCPUs (Intel Xeon).", "r²SCAN+rVV10 single point, with its SCF unconverged (32 atoms, 60 k-points, spin-polarised): 12 min on 16 vCPUs (Intel Xeon).", "r²SCAN+rVV10 single point with band energies, 2 runs (8 atoms, 240 k-points, spin-polarised): 41 s (bands at 30 k-points) and 2.6 min (bands at 168 k-points) on 16 vCPUs.", "r²SCAN+rVV10 single point with band energies (8 atoms, 54 k-points, bands at 14 k-points, spin-polarised): 2.1 min on 4 vCPUs (Intel Xeon).", "r²SCAN+rVV10+SOC single point with band energies, 2 runs (8 atoms, 54 k-points): 2.4 min (with a search for the band edges over many further k-points) and 4.2 min (bands at 14 k-points) on 16 vCPUs.", "r²SCAN+rVV10+SOC single point with band energies, 2 runs (8 atoms, 54 k-points): 11 min (bands at 14 k-points) and 25 min (with a search for the band edges over many further k-points) on 4 vCPUs (Intel Xeon).", "Together these used 33 vCPU-hours."]}}